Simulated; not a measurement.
{"formula": "C28H32N2Si2", "space_group": "P-1", "property": "spin–orbit splittings at the band edges", "method": {"name": "r²SCAN with spin–orbit coupling", "program": "dft", "known_error": "In our tests on 11 semiconductors with no atom heavier than tellurium, r²SCAN's split-off energies were typically 5% under the measured ones (in Carrier and Wei, arXiv:cond-mat/0403409), while its gaps are usually too narrow, and its spin splittings have had only one test against measurement (Sakano et al., arXiv:1205.3005)."}, "notes": ["The bands, and so the gap, were made self-consistent with spin–orbit coupling, with no atom moved.", "The crystal has an inversion, which with time reversal keeps every level twofold, so no band's spins are split.", "Coordinates of k are in the reciprocal axes of the conventional cell.", "The remaining notes are on the crystal's structure and ground state.", "In a crystal of molecules, the gap in r²SCAN+rVV10 was typically 35 to 45% narrower than by G₀W₀ in our tests."], "values": {"r²SCAN_gap_without_the_coupling_eV": 2.53, "r²SCAN_gap_with_the_coupling_eV": 2.53, "valence_top_at": "zone-boundary point k = (0, 0.5, 0)", "conduction_bottom_at": "zone-boundary point k = (0, 0, 0.5)", "valence_spin_splitting_meV": 0, "valence_spin_splitting_coefficient_α_eV_Å": 0, "conduction_spin_splitting_meV": 0, "conduction_spin_splitting_coefficient_α_eV_Å": 0}, "structure": {"cell": {"a": 6.007, "b": 8.368, "c": 13.071, "alpha": 103.59, "beta": 99.66, "gamma": 96.27}, "sites": [["N", "2i", 0.1243, 0.1715, 0.4954], ["H", "2i", 0.0547, 0.1866, 0.5616], ["H", "2i", 0.0316, 0.9717, 0.8426], ["H", "2i", 0.125, 0.2808, 0.0489], ["H", "2i", 0.2276, 0.4493, 0.2409], ["H", "2i", 0.2413, 0.9419, 0.7633], ["H", "2i", 0.2609, 0.7086, 0.518], ["H", "2i", 0.2825, 0.8982, 0.8899], ["H", "2i", 0.2428, 0.9755, 0.3261], ["H", "2i", 0.2428, 0.6523, 0.0371], ["H", "2i", 0.2526, 0.8694, 0.0573], ["H", "2i", 0.3518, 0.2671, 0.3542], ["H", "2i", 0.2907, 0.7824, 0.1683], ["H", "2i", 0.3845, 0.5253, 0.6322], ["H", "2i", 0.3592, 0.19, 0.0974], ["H", "2i", 0.4039, 0.3977, 0.0887], ["H", "2i", 0.4272, 0.1774, 0.6673], ["Si", "2i", 0.3566, 0.2032, 0.9095], ["C", "2i", 0.0539, 0.2654, 0.4258], ["C", "2i", 0.0898, 0.5269, 0.7056], ["C", "2i", 0.1196, 0.4136, 0.2929], ["C", "2i", 0.1562, 0.6761, 0.5724], ["C", "2i", 0.1646, 0.4233, 0.7713], ["C", "2i", 0.1894, 0.3109, 0.3566], ["C", "2i", 0.2158, 0.9841, 0.8456], ["C", "2i", 0.2253, 0.5738, 0.6363], ["C", "2i", 0.2352, 0.335, 0.8278], ["C", "2i", 0.3055, 0.2745, 0.0489], ["C", "2i", 0.3137, 0.0881, 0.4965], ["C", "2i", 0.3571, 0.9881, 0.4022], ["C", "2i", 0.329, 0.7734, 0.0886], ["C", "2i", 0.4588, 0.0984, 0.5942]], "relaxed_in": "r²SCAN+rVV10", "starting_structure": "a measured one from the Crystallography Open Database"}, "ground_state": {"method": "r²SCAN+rVV10", "program": "dft", "energy_above_hull_meV_per_atom": 214, "magnetic_order": "none"}, "notes_on_the_results": {"notes": ["Without the coupling, neither edge is a threefold level that lies clear of the other bands, so no split-off energy is given.", "The remaining notes are on the crystal's structure and ground state.", "Its volume ends 8% smaller than in the measured structure from which it began. The calculation leaves out thermal and zero-point expansion."]}, "run_times": {"this_property": ["r²SCAN single point, 2 runs (64 atoms): 10 s (20 k-points) and 27 s (72 k-points) on 16 vCPUs (Intel Xeon).", "r²SCAN single point with band energies, 4 runs (64 atoms, 20 k-points): from 15 s (bands at 15 k-points) to 53 s (bands at 110 k-points) on 16 vCPUs (Intel Xeon), summing to 2.4 min.", "r²SCAN+SOC single point with band energies (64 atoms, 20 k-points, with a search for the band edges over many further k-points): 37 s on 16 vCPUs (Intel Xeon).", "Together these used 58 vCPU-minutes."]}}